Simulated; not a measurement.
{"formula": "Ge2SiSe4", "space_group": "P2_1/c", "property": "band gap under pressure", "method": {"name": "r²SCAN+rVV10, from cells of slightly less and more volume with the shape and atoms relaxed, at 0 K", "program": "dft", "known_error": "In our tests of r²SCAN on nine mostly stiff crystals without moments, the gap's dE/d ln V was on average 1.0 eV from the measured one and its dE/dP 7 meV per GPa, though a soft crystal's error per GPa can be many times that."}, "notes": ["The remaining notes are on the crystal's structure and ground state.", "The gap in r²SCAN+rVV10 is typically 20 to 30% too narrow, by our tests."], "structure": {"cell": {"a": 7.988, "b": 7.311, "c": 12.986, "beta": 107.87}, "sites": [["Ge", "4e", 0.0508, 0.093, 0.352], ["Ge", "4e", 0.4347, 0.6051, 0.1228], ["Si", "4e", 0.3034, 0.7507, 0.8537], ["Se", "4e", 0.1194, 0.7099, 0.9573], ["Se", "4e", 0.237, 0.5181, 0.7322], ["Se", "4e", 0.2553, 0.4756, 0.2669], ["Se", "4e", 0.4093, 0.2198, 0.5456]], "relaxed_in": "r²SCAN+rVV10", "starting_structure": "a guess, made by putting other elements into another crystal's structure, and relaxing or resizing it with learned potentials"}, "values": {"gap_slope_with_pressure_meV_per_GPa": -227, "gap_slope_with_log_volume_eV": 4.27, "least_direct_gap_slope_with_log_volume_eV": 4.33, "hydrostatic_bulk_modulus_GPa": 18.8}, "ground_state": {"method": "r²SCAN+rVV10", "program": "dft", "energy_above_hull_meV_per_atom": 36, "band_gap_eV": 1.7, "magnetic_order": "none"}, "notes_on_the_results": {"notes": ["With 2% less and more volume (steps of 0.02 in ln V), and the shape and atoms relaxed, the pressure changes by +0.40 and −0.35 GPa, which is a bulk modulus of 18.8 GPa. Each 1% of volume changes a by 0.32%, b by 0.53% and c by 0.16%, and the angles too.", "The r²SCAN+rVV10 gap changes by −88 meV when squeezed and by +83 meV when stretched, so dE/d ln V is 4.27 eV and dE/dP is −227.2 meV per GPa.", "The least direct gap changes by −88 meV when squeezed and by +85 meV when stretched, so its dE/d ln V is 4.33 eV and its dE/dP is −230.2 meV per GPa."]}, "run_times": {"this_property": ["r²SCAN+rVV10 relaxation in a fixed cell, 9 runs (28 atoms, 60 k-points): from 42 s (3 steps) to 85 s (6 steps) on 16 vCPUs (AMD EPYC), summing to 9.7 min.", "r²SCAN+rVV10 single point with band energies, 3 runs (28 atoms, 12 k-points): from 16 s (bands at 22 k-points) to 29 s (bands at 38 k-points) on 16 vCPUs (AMD EPYC), summing to 64 s.", "Together these used 2.9 vCPU-hours."]}}